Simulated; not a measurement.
{"formula": "CaLa4Si3O13", "space_group": "P6_3", "property": "lattice thermal conductivity", "of": {"temperature_K": 600}, "method": {"name": "the phonons' Boltzmann equation with three-phonon, four-phonon and isotope scattering, and wave-like tunnelling between branches, on forces from r²SCAN", "program": "The DFT code, phono3py 4.13 and FourPhonon 1.3, with our own scripts for the force constants", "known_error": "In our test of r²SCAN near 300 K on 7 crystals with such strongly damped phonons, it was typically a factor of 1.4 from the measured value, and mostly too low."}, "notes": ["The crystal is taken as perfectly ordered, and any mixing of its elements on one kind of site, as in a solid solution, would usually lower the conductivity, and greatly if their masses differ widely.", "The conductivity is a mean over directions, for the perfect lattice as it is at 0 K, whether or not that survives to this temperature.", "The force constants were fitted to the forces in 48 randomly displaced supercells, with Born charges found by perturbation theory with r²SCAN.", "The strongest bonds set the cubic forces' share, which says little of a loosely held atom.", "The carriers' medians are weighted by the heat that each mode carries, and that of the free path needn't be the product of the other two. These medians follow whichever modes still carry the heat, so more scattering can raise them.", "Branches are counted from the lowest at each wavevector.", "The phonons' mesh has 125 wavevectors, and a listed mode's share of the heat is that of all its equivalent wavevectors together. The modes nearest Γ also stand for the longer waves that the mesh misses, so their shares, and those of the lowest frequencies, depend on the mesh. The four-phonon rates are sampled at random, so the lifetime and share of a mode that is scattered mostly that way can be far off.", "Tunnelling between branches is in the conductivity, and is left out of the shares of the heat and of the medians.", "An element's sites are numbered in the order in which the structure lists them.", "Wavevectors q are in the reciprocal axes of the conventional cell.", "The remaining notes are on the crystal's structure and ground state.", "The gap in r²SCAN is typically 20 to 30% too narrow, by our tests."], "caution": "Some of these results are doubtful; see the notes after them.", "values": {"conductivity_W_per_m_K": 1.3, "conductivity_by_axis_W_per_m_K": {"a": 1.3, "b": 1.3, "c": 1.3}, "isotopically_pure_conductivity_W_per_m_K": 1.3, "conductivity_in_100_nm_grains_W_per_m_K": 1.2, "frequency_below_which_heat_is_carried_in_100_nm_grains_cm-1": {"50%": 54, "90%": 309}, "percent_of_heat_by_the_lowest_three_branches_in_100_nm_grains": 67, "lattice_thermal_diffusivity_mm2_per_s": 0.49, "isochoric_heat_capacity_MJ_per_m3_K": 2.73, "heat_carriers": {"median_free_path_nm": 11, "median_speed_km_per_s": 2.9, "median_lifetime_ps": 3.2, "percent_of_heat_capacity_that_carries_half_the_heat": 0.37}, "frequency_below_which_heat_is_carried_cm-1": {"50%": 46, "90%": 245}, "percent_of_heat_by_frequency_cm-1": {"0 to 100": 80, "100 to 200": 9, "200 to 300": 2, "300 to 400": 1, "400 to 500": 3, "500 to 600": 1, "over 600": 4}, "percent_of_heat_by_branch": {"1": 23, "2": 32, "3": 16, "4": 2, "5": 1, "6": 2, "7 to 126": 24}, "modes_that_carry_the_most_heat": [{"branch": 2, "at": "q = (1/5, 0, 0)", "equivalent_wavevectors": 6, "frequency_cm-1": 26, "speed_km_per_s": 3.2, "lifetime_ps": 13, "percent_of_heat": 11.6}, {"branch": 2, "at": "q = (1/5, 0, 1/5)", "equivalent_wavevectors": 12, "frequency_cm-1": 42, "speed_km_per_s": 3.2, "lifetime_ps": 5.6, "percent_of_heat": 10.3}, {"branch": 3, "at": "q = (1/5, 0, 0)", "equivalent_wavevectors": 6, "frequency_cm-1": 46, "speed_km_per_s": 4.9, "lifetime_ps": 3.6, "percent_of_heat": 7.7}, {"branch": 1, "at": "q = (1/5, 0, 1/5)", "equivalent_wavevectors": 12, "frequency_cm-1": 38, "speed_km_per_s": 2.9, "lifetime_ps": 4.3, "percent_of_heat": 6.4}, {"branch": 3, "at": "q = (0, 0, 1/5)", "equivalent_wavevectors": 2, "frequency_cm-1": 62, "speed_km_per_s": 6.1, "lifetime_ps": 3.9, "percent_of_heat": 5.8}, {"branch": 1, "at": "q = (1/5, 0, 0)", "equivalent_wavevectors": 6, "frequency_cm-1": 24, "speed_km_per_s": 2.9, "lifetime_ps": 7.4, "percent_of_heat": 5.7}, {"branch": 1, "at": "q = (0, 0, 1/5)", "equivalent_wavevectors": 2, "frequency_cm-1": 27, "speed_km_per_s": 3.0, "lifetime_ps": 7.7, "percent_of_heat": 2.9}, {"branch": 2, "at": "q = (1/5, 1/5, 0)", "equivalent_wavevectors": 6, "frequency_cm-1": 44, "speed_km_per_s": 2.9, "lifetime_ps": 4.5, "percent_of_heat": 2.7}], "heat_capacity_weighted_anharmonic_linewidth_percent_of_frequency": 5.9, "cubic_forces_at_classical_thermal_displacements_percent_of_harmonic": 20, "four_phonon_percent_of_heat_carrying_phonons_scattering": 24, "tunnelling_percent_of_conductivity": 53}, "structure": {"cell": {"a": 9.653, "c": 7.143}, "sites": [["Ca", "2b", "1/3", "2/3", 0.0074], ["La", "2b", "1/3", "2/3", 0.5063], ["La", "6c", 0.0141, 0.769, 0.2539], ["Si", "6c", 0.0301, 0.6268, 0.7524], ["O", "2a", 0, 0, 0.212], ["O", "6c", 0.0713, 0.7541, 0.9237], ["O", "6c", 0.1023, 0.7379, 0.5648], ["O", "6c", 0.1285, 0.5314, 0.7724], ["O", "6c", 0.1619, 0.4906, 0.2421]], "relaxed_in": "r²SCAN", "starting_structure": "a calculated one from the Materials Project"}, "ground_state": {"method": "r²SCAN", "program": "dft", "energy_above_hull_meV_per_atom": 0, "magnetic_order": "none"}, "notes_on_the_results": {"notes": ["The conductivity would be 19% higher without four-phonon scattering, and unchanged in the relaxation-time approximation.", "Our own correction for the longest sound waves, which phono3py's mesh samples poorly, gives 10% of the conductivity.", "The grains' walls are taken to scatter every phonon. The conductivity in grains includes 0.70 W/(m K) of tunnelling, which was calculated again with the walls' scattering added to the modes' widths.", "Tunnelling isn't calculated again for the mean values without four-phonon scattering and with one isotope of each element, but is held at 0.70 W/(m K).", "By the fitted force constants, the lowest optical mode at Γ is 54 cm⁻¹, with 45% of its kinetic energy on O (26% on O2), 34% on La (32% on La2) and 16% on Ca; and the lowest mode of the waves that double the cell, at M, is 53 cm⁻¹, moving the atoms mostly along c, with 66% of its kinetic energy on La (51% on La2 and 15% on La1) and 22% on O. A mode can be low because its atoms are heavy, so these shares needn't show which atom is held most loosely.", "At 600 K its phonons are strongly damped. Heat then also shifts their frequencies, which is left out, and can change the value by a third or more.", "A separate calculation of its harmonic spectrum, by frozen waves, found no imaginary mode at its own wavevectors."]}, "run_times": {"this_property": ["Drawing of randomly displaced supercells: 4 s on 4 vCPUs (AMD EPYC).", "r²SCAN single point, 43 runs: from 27 s (126 atoms, 2 k-points) to 7.8 min (210 atoms, 2 k-points) on 4 vCPUs, summing to 59 min.", "r²SCAN single point, 7 runs: from 10 s (126 atoms, 2 k-points) to 79 s (210 atoms, 2 k-points) on 16 vCPUs, summing to 3.3 min.", "r²SCAN single point, 2 runs (210 atoms, 2 k-points): 4 s each on one H100 GPU.", "r²SCAN DFPT permittivity and Born charges with their ground state (42 atoms, 36 k-points, further k-points of its own for the field's response): 5 s on one H100 GPU.", "phono3py and FourPhonon, phonon Boltzmann transport with three-phonon scattering and randomly sampled four-phonon processes, after a fit of force constants to given forces (42 atoms, 125 three-phonon q-points): 6.8 min on 16 vCPUs (Intel Xeon).", "Together these used 6.7 vCPU-hours and 13 s of an H100."]}}